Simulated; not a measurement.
{"formula": "InF3", "space_group": "Pnma", "property": "band gap", "method": {"name": "HSE06, without phonons or spin–orbit coupling, but for the values that name the coupling", "program": "dft"}, "structure": {"cell": {"a": 5.641, "b": 6.826, "c": 4.752}, "sites": [["In", "4c", 0.1319, 0.25, 0.0384], ["F", "4c", 0.4612, 0.25, 0.8524], ["F", "8d", 0.1604, 0.5688, 0.8324]], "relaxed_in": "r²SCAN", "starting_structure": "a calculated one from the Open Quantum Materials Database"}, "values": {"band_gap_eV": 5.52, "gap_type": "direct", "valence_top_at": "Γ", "conduction_bottom_at": "Γ", "least_direct_gap_eV": 5.52, "band_gap_with_spin_orbit_eV": 5.53}, "measured": ["Measured on InF3 (R-3c): band gap 8.2 eV."], "ground_state": {"method": "r²SCAN", "program": "dft", "energy_above_hull_meV_per_atom": 20, "band_gap_eV": 4.12, "magnetic_order": "none"}, "notes_on_the_results": {"notes": ["The gap with spin–orbit coupling is HSE06's, plus the 0.01 eV that the coupling adds to the gap in r²SCAN on this structure.", "The remaining notes are on the crystal's structure and ground state.", "The crystal lies 20 meV per atom above another structure of this formula, a measured one (COD 1535574) in space group R-3c."], "on_the_method": {"known_error": "In our tests on ten ionic halides to which it gave 4 to 6 eV, HSE06 was 1.1 to 2.6 eV narrower than the measured band gap."}}, "run_times": {"this_property": ["HSE06 single point with band energies (16 atoms, 36 k-points, bands at 9 k-points): 21 s on 16 vCPUs (Intel Xeon).", "r²SCAN+SOC single point with band energies (16 atoms, 48 k-points, with a search for the band edges over many further k-points): 13 s on 16 vCPUs (Intel Xeon).", "Together these used 9.1 vCPU-minutes.", "Of these, the runs added for a study of the band edges with spin–orbit coupling (methods run: r²SCAN+SOC) used 3.5 vCPU-minutes.", "A calculation may also rest on runs that weren't added for it."]}}